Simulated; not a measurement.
{"film": "amorphous InGaZnO₄", "defect": "one H in an oxygen vacancy", "method": "Plane-wave PAW DFT in VASP 6.6.1, with the potentials In_d, Ga_d_GW, Zn, O and H, at 450 eV, in a periodic amorphous cell of about 72 metal atoms, made self-consistent at the one k-point (¼, ¼, ¼). Each run begins with a rough one in PBEsol, which in a charged cell gives a BRMIX warning, as it starts from neutral atoms. Every run is a single point at a structure that r²SCAN relaxed in our DFT code, in a cell that a learned potential had quenched. A defect's structure is a minimum from a search about one site. It needn't be the lowest there, nor its charge the stable one. The cell has one defect for about 100 O, and a uniform background cancels any charge. Its O are matched to the perfect film's by the least movement, which also names any vacant site, and a distance from the defect is from the nearest of that site and its H. r²SCAN and LAK are meta-GGAs, and HSE06 is a screened hybrid. A shift is a core electron's binding energy, as XPS sees it, less its element's mean in the perfect cell. An initial-state shift has no hole, and is that of the depth of r²SCAN's 1s level, for the metals too. A shift with the hole comes from the cost in total energy of taking an electron from one atom's O 1s, In 3d, Ga 2p or Zn 2p shell and out of the cell, while the valence electrons relax, without spin, and the atoms and the other core electrons are held. That cost less the 1s level's depth is set against its mean over eight O, or two atoms of that metal, drawn at random from the perfect cell, and the difference is added to the initial-state shift. A defect's cell is aligned with the perfect one on the levels of the half of the atoms that lie furthest from the defect. The atoms described are any hydroxyl's O, the nearest metal to any H on metal and, where electrons are trapped, the nearby metal or pair of metals whose spheres gain most s electrons in r²SCAN. Beside an H, those must also match the metals that hold the electrons in our DFT code. If that leaves no O or no metal, the most changed one is added, which is that within 4 Å whose 1s level the defect moves most, up or down. In, Ga and Zn count as bonded to O within 2.65, 2.35 and 2.5 Å, and to H within 2.45, 2.2 and 2.25, and H to O within 1.3.", "film's_making": "The film is modelled by 8 cubic, periodic and stoichiometric cells of 168 atoms, with no surface and no hydrogen of their own. A learned potential cooled each from a melt, at 10 K/ps from 1,900 to 700 K, at no pressure. r²SCAN relaxed the cells to zero pressure, though a cube keeps a shear stress of about 1 GPa, and aged them: it put a vacancy (neutral, and +2) or a proton at each O, or a hydride beside each metal atom, relaxed, undid that and relaxed again, and kept any form that was over 0.04 eV lower with no O–O or metal–metal bond. A wider search can still find lower ones. A sputtered or ALD film isn't made so, and its structure may differ.", "known_errors": "An initial-state shift can have the wrong sign beside a defect: in our first 450 or so defects, r²SCAN's hole added 0.4 to 1.0 eV at a hydroxyl, and took 0.3 to 1.0 eV from a metal with trapped electrons, 0.2 ± 0.1 from a hydride's metal and 0.1 ± 0.2 from an O beside a vacancy. Beside a charged defect that was alone, with no free carriers, the shifts would be roughly 0.2 eV higher for each positive charge and lower for each negative one, which can be 100% of them, and that isn't added. The few drawn atoms leave the zero of the shifts with a hole unsure by about 0.04 eV, or 8% of a shift of 0.5 eV. In five defects' cells, a cutoff of 600 eV or four k-points moved r²SCAN's shifts by at most 0.01 eV, or 2% of their mean size. Between gases, such shifts were within about 5% of those of PySCF with all electrons, though each metal had only two or three gases. No larger cell was tried, and no second code has repeated a film.", "lab_check": "Against hydroxyls' measured O 1s shifts in eight crystalline hydroxides and oxyhydroxides, r²SCAN's were 14% (0.16 eV) off on average, mostly too small, which passes our bar of 25%. LAK's and HSE06's were 12% off. In amorphous InGaZnO₄, ZnGa₂O₄ and ZnAl₂O₄, seven separations of O 1s from a metal's line, less the same in that metal's own oxide, were 92% (0.23 eV) off in r²SCAN, which misses that bar, though the sources themselves scatter by 0.1 to 0.3 eV. The shifts of metal–metal bonds in GaSe and InSe had the right sign and were 33% too small, but are too few for a test. No shift at a vacancy or a hydride was checked.", "series": "XPS shifts: single H atoms in oxygen vacancies in amorphous InGaZnO₄", "cell": {"name": "cell 8, site 155", "atoms_with_no_defect": "In24 Ga24 Zn24 O96", "side_Å": 12.92, "film's_density_g/cm³": 5.84}, "charge": "−1", "hydrogen_is": "H on metal", "metals_about_the_vacant_site_in_the_perfect_film": "In3Zn", "atoms_within_4_Å_of_the_defect_or_described_below,_by_their_numbers_in_this_cell,_xyz_in_Å": "the vacant site: -1.81 2.26 1.92; H 167: 0.00 0.00 0.00; Zn 67: -0.38 2.79 1.67; Zn 64: -2.74 2.67 3.29; In 23: 1.15 -1.29 0.06; Zn 65: -1.40 0.65 2.56; O 96: -2.18 0.77 0.63; In 21: -1.30 0.98 -1.29; Zn 69: -2.95 3.12 0.01; O 133: -3.54 3.98 1.78; O 150: -0.78 2.93 -0.41; O 112: 0.42 -0.35 2.74; O 106: 2.72 -0.13 -0.81; O 155: 0.33 0.64 -2.76; O 118: -2.07 -0.93 -1.74; O 160: -1.29 -2.66 0.07; In 8: -2.72 -1.22 0.56; Zn 62: -2.24 5.39 2.12; O 131: 0.36 4.58 2.11; O 102: 0.94 -2.57 -1.65; O 89: 1.60 2.07 1.85; Zn 68: 2.78 1.56 0.34; O 145: -4.31 1.50 3.79; O 108: -2.98 -0.70 2.62; Ga 30: 2.19 0.82 -2.31; Zn 56: -4.70 0.51 2.14; O 157: -2.61 3.75 4.87; O 86: 2.05 2.43 -1.26; Ga 31: -1.13 -2.70 -1.89; O 154: 2.20 -2.41 1.34; O 104: -1.24 0.00 4.76; Ga 41: 1.66 0.92 3.28; O 115: -3.19 1.97 -1.61; Ga 46: 0.58 3.51 -1.55", "about_this_form": ["A wider search in r²SCAN has since found a lower form at this site and charge.", "Its H is bonded as at charge +1, and metals nearby trap the two further electrons. Except in Ga-rich films with no In, such forms nearly always lie over their site's form at +1 in HSE06, even with the Fermi level at the conduction edge.", "The film doesn't go back once this defect is undone, so its changes include a lasting rearrangement."], "atoms": [{"line": "O 1s of atom 96", "is": "the most changed O within 4 Å", "neighbours_(and_how_many_O_each_metal_has)": "In at 2.07 Å (5 O), Zn at 2.08 Å (4 O), In at 2.12 Å (5 O)", "from_the_defect_Å": 2.0, "in_the_perfect_film": "In at 2.06 Å (4 O), Zn at 2.16 Å (5 O), In at 2.21 Å (6 O), In at 2.24 Å (6 O)", "moved_from_there_Å": 1.77, "initial-state_shift_in_r²SCAN_eV": -0.64, "of_which_the_change_from_the_perfect_film_eV": -0.48, "shift_with_the_hole_eV": {"r²SCAN": -1.22, "LAK": -1.29, "HSE06": -1.24}}, {"line": "In 3d of atom 23", "is": "the nearest metal to an H on metal", "neighbours": "O at 2.00, 2.13 and 2.15 Å; H at 1.73 Å; nearest metal Zn at 3.29 Å", "from_the_defect_Å": 1.73, "in_the_perfect_film": "O at 2.00, 2.06, 2.13 and 2.22 Å; nearest metal Ga at 3.20 Å", "moved_from_there_Å": 0.21, "initial-state_shift_in_r²SCAN_eV": 0.01, "of_which_the_change_from_the_perfect_film_eV": 0.09, "shift_with_the_hole_eV": {"r²SCAN": -0.14, "LAK": -0.18, "HSE06": -0.13}}, {"line": "Zn 2p of atom 65", "is": "a metal with a share of the trapped electrons", "neighbours": "O at 2.08, 2.08, 2.08 and 2.30 Å; nearest metal Zn at 2.53 Å", "from_the_defect_Å": 1.79, "in_the_perfect_film": "O at 1.97, 2.04, 2.06, 2.16 and 2.17 Å; nearest metal Zn at 2.86 Å", "moved_from_there_Å": 0.36, "s_electrons_gained_in_r²SCAN": 0.07, "initial-state_shift_in_r²SCAN_eV": 0.64, "of_which_the_change_from_the_perfect_film_eV": 0.62, "shift_with_the_hole_eV": {"r²SCAN": -0.03, "LAK": -0.05, "HSE06": -0.07}}, {"line": "Zn 2p of atom 67", "is": "a metal with a share of the trapped electrons", "neighbours": "O at 2.00, 2.11 and 2.12 Å; nearest metal Zn at 2.53 Å", "from_the_defect_Å": 1.54, "in_the_perfect_film": "O at 1.93, 1.98, 2.02 and 2.03 Å; nearest metal Zn at 2.86 Å", "moved_from_there_Å": 0.54, "s_electrons_gained_in_r²SCAN": 0.06, "initial-state_shift_in_r²SCAN_eV": 0.89, "of_which_the_change_from_the_perfect_film_eV": 0.74, "shift_with_the_hole_eV": {"r²SCAN": 0.27, "LAK": 0.27, "HSE06": 0.26}}], "other_atoms_within_4_Å": {"columns": "the atom (and its neighbours), its distance from the defect in Å, its initial-state shift in r²SCAN, and the change in that from the perfect film, in eV", "rows": ["Zn 64 (3 O, was 4 O) 1.70 0.63 0.70", "In 21 (5 O and 1 H, was 6 O) 2.08 0.10 0.42", "Zn 69 (4 O, was 5 O) 2.38 0.20 0.03", "O 133 (GaZn3) 2.44 0.87 0.40", "O 150 (InGaZn2) 2.63 0.37 0.16", "O 112 (InGaZn) 2.80 0.04 -0.01", "O 106 (InGaZn) 2.84 -0.47 -0.09", "O 155 (In2Ga2) 2.86 0.36 0.24", "O 118 (In2Ga2) 2.86 -0.08 -0.06", "O 160 (In2Ga) 2.96 0.12 0.29", "In 8 (5 O, was 6 O) 3.03 -0.03 0.06", "Zn 62 (3 O) 3.16 0.98 0.08", "O 131 (Zn4) 3.19 0.23 0.09", "O 102 (In2GaZn) 3.19 0.18 -0.06", "O 89 (GaZn3) 3.20 0.35 -0.09", "Zn 68 (4 O) 3.21 -0.34 0.17", "O 145 (GaZn2, was InGaZn2) 3.21 0.06 -0.40", "O 108 (In2Zn2) 3.26 -0.32 -0.23", "Ga 30 (5 O) 3.28 0.00 0.09", "Zn 56 (4 O) 3.39 -0.02 0.03", "O 157 (InGaZn) 3.40 -0.28 -0.06", "O 86 (Ga2Zn) 3.41 -0.53 0.06", "Ga 31 (6 O, was 5 O) 3.49 0.27 -0.02", "O 154 (In2Zn) 3.52 -0.46 0.16", "O 104 (In2Zn2) 3.68 -0.09 -0.20", "Ga 41 (4 O) 3.79 0.09 0.00", "O 115 (In2GaZn, was In3Zn) 3.80 -0.38 -0.25", "Ga 46 (4 O) 3.88 0.03 0.05"]}, "initial-state_shifts_in_r²SCAN_of_the_cell's_95_O": {"mean_change_from_the_perfect_film_of_the_18_within_4_Å_eV": -0.03, "greatest_eV": {"here": 0.94, "at_the_same_sites_in_the_perfect_film": 0.99}, "number_over_+0.8_eV": {"here": 2, "at_the_same_sites_in_the_perfect_film": 1}}, "rough_addition_to_the_shifts_beside_the_defect_if_it_were_alone,_with_no_background_or_free_carriers,_as_a_point_charge_in_the_film's_calculated_static_permittivity_eV": -0.2, "mean_seconds_for_one_hole_on_16_vCPUs,_with_the_last_two_starting_from_r²SCAN's_orbitals": {"the start in PBEsol": 204, "r²SCAN": 332, "LAK": 389, "HSE06": 2148}, "run_times": ["r²SCAN ground state, with core levels and field gradients, in VASP, 2 runs (168 atoms): 451 to 492 s each on 16 vCPUs (AMD EPYC, Intel Xeon).", "single points with a core hole in r²SCAN, then LAK, then HSE06, in VASP, 4 runs (168 atoms): 2,346 to 3,629 s each on 16 vCPUs (AMD EPYC, Intel Xeon).", "LAK ground state, with core levels and field gradients, in VASP (168 atoms): 633 s on 16 vCPUs (AMD EPYC).", "HSE06 ground state, with core levels and field gradients, in VASP (168 atoms): 2,263 s on 16 vCPUs (Intel Xeon)."]}